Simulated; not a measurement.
{"formula": "Tl2ZrBr6", "space_group": "R-3", "property": "spin–orbit splittings at the band edges", "method": {"name": "r²SCAN with spin–orbit coupling", "program": "dft", "known_error": "In our tests on 11 semiconductors with no atom heavier than tellurium, r²SCAN's split-off energies were typically 5% under the measured ones (in Carrier and Wei, arXiv:cond-mat/0403409), while its gaps are usually too narrow, and its spin splittings have had only one test against measurement (Sakano et al., arXiv:1205.3005)."}, "notes": ["The bands, and so the gap, were made self-consistent with spin–orbit coupling, with no atom moved.", "The crystal has an inversion, which with time reversal keeps every level twofold, so no band's spins are split.", "Coordinates of k are in the reciprocal axes of the conventional cell.", "The remaining notes are on the crystal's structure and ground state.", "The gap of a halide in r²SCAN+rVV10 is typically 25 to 35% too narrow, by our tests."], "caution": "The crystal's structure or ground state is in some doubt; see the notes after the results.", "structure": {"cell": {"a": 7.468, "c": 17.737}, "sites": [["Tl", "6c", 0, 0, 0.258], ["Zr", "3a", 0, 0, 0], ["Br", "18f", 0.0058, 0.4484, 0.751]], "relaxed_in": "r²SCAN+rVV10", "starting_structure": "a calculated one, made by putting other elements into a structure from the Materials Project or the Crystallography Open Database and relaxing it with the learned potential PET-OMat"}, "values": {"r²SCAN_gap_without_the_coupling_eV": 2.9, "r²SCAN_gap_with_the_coupling_eV": 2.83, "valence_top_at": "near k = (0.06, 0.17, 0.35)", "conduction_bottom_at": "Γ", "valence_spin_splitting_meV": 0, "valence_spin_splitting_coefficient_α_eV_Å": 0, "conduction_spin_splitting_meV": 0, "conduction_spin_splitting_coefficient_α_eV_Å": 0}, "ground_state": {"method": "r²SCAN+rVV10", "program": "dft", "energy_above_hull_meV_per_atom": 5, "magnetic_order": "none"}, "notes_on_the_results": {"notes": ["Without the coupling, the conduction edge at Γ has three levels within 1.0 meV. With it, the second pair of levels there lies 14 meV higher than the first, and the third 29 meV higher. The closest fit to one threefold level has a split-off energy of 22 meV. That doesn't count as a value, since the fit misses one of the levels by 6.9 meV.", "Without the coupling, the valence edge isn't a threefold level that lies clear of the other bands, so it gets no split-off energy.", "The remaining notes are on the crystal's structure and ground state.", "The crystal's relaxation moved far from the starting structure.", "The crystal's strongest bonds, judged by their lengths, formed layers before its relaxation, and now form a three-dimensional network.", "The crystal lies 5 meV per atom above another structure of this formula, one from Alexandria in space group P2_1/c."]}, "run_times": {"this_property": ["r²SCAN single point, 2 runs (9 atoms): 6 s (5×5×5 k-mesh) and 9 s (50 k-points) on 4 vCPUs.", "r²SCAN single point with band energies, 3 runs (9 atoms, 50 k-points): from 8 s (bands at 41 k-points) to 12 s (bands at 15 k-points) on 4 vCPUs, summing to 29 s.", "r²SCAN+SOC single point with band energies (9 atoms, 50 k-points, with a search for the band edges over many further k-points): 6 s on 16 vCPUs (AMD EPYC).", "Together these used 4.5 vCPU-minutes."]}}